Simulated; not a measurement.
{"formula": "Ba2YAg5Se6", "space_group": "C2/m", "property": "spin–orbit splittings at the band edges", "method": {"name": "r²SCAN with spin–orbit coupling", "program": "dft", "known_error": "In our tests on 11 semiconductors with no atom heavier than tellurium, r²SCAN's split-off energies were typically 5% under the measured ones (in Carrier and Wei, arXiv:cond-mat/0403409), while its gaps are usually too narrow, and its spin splittings have had only one test against measurement (Sakano et al., arXiv:1205.3005)."}, "notes": ["The bands, and so the gap, were made self-consistent with spin–orbit coupling, with no atom moved.", "The crystal has an inversion, which with time reversal keeps every level twofold, so no band's spins are split.", "Coordinates of k are in the reciprocal axes of the conventional cell.", "The remaining notes are on the crystal's structure and ground state.", "r²SCAN+rVV10 puts Cu's and Ag's filled d levels too high, so such a compound's gap is typically 0.6 to 1.1 eV too narrow, and can close."], "values": {"r²SCAN_gap_without_the_coupling_eV": 1.43, "r²SCAN_gap_with_the_coupling_eV": 1.4, "valence_top_at": "Γ", "conduction_bottom_at": "zone-boundary point k = (1, 0, −0.5)", "valence_spin_splitting_meV": 0, "valence_spin_splitting_coefficient_α_eV_Å": 0, "conduction_spin_splitting_meV": 0, "conduction_spin_splitting_coefficient_α_eV_Å": 0}, "structure": {"cell": {"a": 14.262, "b": 4.336, "c": 11.468, "beta": 93.48}, "sites": [["Ag", "2a", 0, 0, 0], ["Ag", "4i", 0.0243, 0, 0.2505], ["Ag", "4i", 0.3665, 0, 0.0388], ["Ba", "4i", 0.2523, 0, 0.7079], ["Y", "2d", 0, 0.5, 0.5], ["Se", "4i", 0.1296, 0, 0.4537], ["Se", "4i", 0.1632, 0, 0.0966], ["Se", "4i", 0.4166, 0, 0.2646]], "relaxed_in": "r²SCAN+rVV10", "starting_structure": "a guess, made by putting other elements into another crystal's structure, and relaxing or resizing it with learned potentials"}, "ground_state": {"method": "r²SCAN+rVV10", "program": "dft", "energy_above_hull_meV_per_atom": 0, "magnetic_order": "none"}, "notes_on_the_results": {"notes": ["Without the coupling, neither edge is a threefold level that lies clear of the other bands, so no split-off energy is given."]}, "run_times": {"this_property": ["r²SCAN single point, 2 runs (14 atoms): 14 s (24 k-points) and 29 s (108 k-points) on 4 vCPUs (AMD EPYC).", "r²SCAN single point with band energies (14 atoms, 24 k-points, bands at 63 k-points): 13 s on 16 vCPUs (AMD EPYC).", "r²SCAN single point with band energies (14 atoms, 24 k-points, bands at 10 k-points): 16 s on 4 vCPUs (AMD EPYC).", "r²SCAN+SOC single point with band energies (14 atoms, 24 k-points, with a search for the band edges over many further k-points): 36 s on 16 vCPUs (AMD EPYC).", "Together these used 17 vCPU-minutes."]}}